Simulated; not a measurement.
{"formula": "Cs2S3", "space_group": "Cmc2_1", "property": "Bader charges", "method": {"name": "r²SCAN+rVV10, with Bader's analysis of the density", "program": "our DFT code", "known_error": "In our tests on over 100 crystals, our DFT code's and VASP's mean charges of an element differed by 0.01 e in the median, and by about 0.3 e at most, in perchlorates, where our DFT code's match a calculation with all the electrons."}, "notes": ["Sites are numbered by element in the order of the structure's list, and are given only where an element's atoms differ by 0.05 e or more.", "A Bader charge is not an oxidation state: in a salt it's usually smaller, and in an alloy it also counts how the atoms share the space.", "Our own script averages the atoms' charges, and gives any maximum of the density on a bond between two like atoms of a non-metal or metalloid to those atoms.", "The remaining notes are on the crystal's structure and ground state.", "The gap in r²SCAN+rVV10 is typically 20 to 30% too narrow, by our tests."], "values": {"mean_charges_e": {"Cs": 0.8, "S": -0.53}, "charges_of_unlike_sites_e": {"S1": -0.2, "S2": -0.69}, "mean_basin_volumes_Å3": {"Cs": 37.6, "S": 30.5}}, "structure": {"cell": {"a": 7.619, "b": 11.006, "c": 7.957}, "sites": [["Cs", "4a", 0, 0.0704, 0], ["Cs", "4a", 0, 0.3983, 0.7738], ["S", "4a", 0, 0.2938, 0.3053], ["S", "8b", 0.2204, 0.3346, 0.1599]], "relaxed_in": "r²SCAN+rVV10", "starting_structure": "a measured one from the Crystallography Open Database"}, "ground_state": {"method": "r²SCAN+rVV10", "program": "our DFT code", "energy_above_hull_meV_per_atom": 0, "magnetic_order": "none"}, "run_times": {"this_property": ["Our DFT code, r²SCAN+rVV10 single point with Bader charges (10 atoms, 128 k-points): 23 s on 4 vCPUs (AMD EPYC)."]}}